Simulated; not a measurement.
{"material": "amorphous SiO₂/largely crystalline HfO₂ with an oxide layer of Po", "family": "dipole layers between amorphous silica and largely crystalline hafnia", "design": {"dopant": "Po", "codopant": null, "share": 50}, "added_cations_1e14_per_cm2": {"Po": 7.26}, "method": "Learned potentials made this structure. NEP89 quenched the two films, and PET-MAD relaxed them, and then, with every mass set to 25 u, melted the middle of the stack at 5000 K, held it at 3200 K for 4.5 ps, cooled it to 1400 K in 9 ps and then to 100 K, and relaxed it. r²SCAN at 500 eV (PAW, Γ point, dipole correction) then relaxed it for up to 12 steps, towards 0.12 eV/Å. Atoms tagged 0 stayed where the potentials put them, and those tagged 2 moved as one body. The undoped stacks' and crystalline oxides' values were calculated beforehand in the DFT code, with the same PAW files. A threshold shift is the vacuum step of a blank, which is the same stack with a layer of HfO₂, less this stack's.", "check_against_measurements": "This method missed its check: for six elements, differences between mean shifts were 0.32 V off, where 0.25 was allowed and predicting no change gives 0.44. That supports a large change's direction, and not its size. The other quantities are unchecked. No measured shift was compared for Po.", "limits": "There is no silicon channel, gate metal or fixed charge, and the layer was put at the interface by hand. The potentials have no explicit long-range electrostatics. PET-MAD's energies favour large dipoles more than r²SCAN's do, so it probably exaggerates differences between layers. The slab's free faces can set its gap. The melt's height is fixed by an assumed volume for each oxide, which the added thickness mostly repeats.", "note": "This is one small glass. Its step scatters from glass to glass by 0.6 to 1.2 V, depending on the layer, so only the mean of many is a prediction. A state's shares are as the DFT code divides it among the atoms, and another division would give other shares.", "zero_of_the_shifts": "The blank only adds HfO₂ to HfO₂, which should shift nothing, yet its vacuum step lies 0.26 ± 0.05 V from that of the stack with no layer, for an unknown cause. So the zero of these shifts is unsure by about that much, and those from the blank were mostly more negative than the measured ones.", "threshold_shift_of_all_cells_V": {"mean": -0.785, "standard_error": 0.059, "cells": 126, "mean_from_the_stack_with_no_layer": -0.517}, "r2SCAN": {"vacuum_step_hafnia_less_silica_eV": -0.558, "slab_gap_eV": 2.496, "highest_filled_state_shares": {"O": 0.95, "Si": 0.0, "Hf": 0.05, "Po": 0.0}, "lowest_empty_state_shares": {"O": 0.47, "Si": 0.02, "Hf": 0.03, "Po": 0.48}, "threshold_shift_V": -0.209, "largest_force_left_eV_per_angstrom": 0.389, "dopants": {"Po": {"effective_coordination_number": 3.82, "oxygen_bond_angstrom": 2.111, "share_of_its_oxygens_on_Si": 0.46, "share_of_its_oxygens_on_Hf": 0.46}}, "Si_O_Si_bridges": 40, "oxygens_on_one_Si": 16, "O_O_bonds": 0}, "structure_from_the_learned_potentials": {"cell_angstrom": [10.5, 10.5, 30.0], "elements": "O Si Si O O Si Si O O Si O O O O O O Si Si O O O O O Si O O O O O Si O O Si Si Si O O O O O Si O Si O O Si O Si O O O O O O Si Si Si O Si O Si O O O O O Si Si Si O O O O O Hf O O O O O Hf O Hf O Hf O O O O Hf O O O O O Hf O Hf Hf O Hf O O Hf Hf O O O O Hf O O Hf O O Hf Hf O Hf Hf O Hf Hf O O O Hf O O O O Hf O Hf O O Hf Hf O O O O O O O O Po Po O O Po Po O O O O O O O Po O Po O O O Po O Po", "tags": "100010010110110111110011000011111010011100101100100110011100101100100111222212212121221211222221122221211212112212211212111111212112211222111111111111111111111111111111", "positions_angstrom": [[10.35, 1.634, 10.18], [0.858, 0.258, 6.751], [0.683, 7.931, 6.403], [0.767, 7.976, 8.033], [7.956, 5.31, 11.812], [5.648, 7.048, 6.657], [1.409, 3.101, 6.816], [4.035, 6.773, 10.316], [6.904, 7.275, 5.605], [3.903, 0.954, 14.694], [8.484, 8.687, 12.131], [8.52, 2.298, 8.278], [5.912, 0.594, 11.564], [2.297, 4.079, 15.626], [2.857, 6.079, 8.122], [9.877, 3.491, 15.134], [3.146, 3.831, 14.267], [5.621, 9.58, 11.164], [7.367, 7.196, 14.245], [1.994, 8.492, 10.088], [10.346, 3.455, 6.558], [1.143, 9.414, 5.869], [0.184, 1.992, 12.862], [9.915, 8.356, 11.481], [4.306, 6.373, 6.001], [8.108, 4.556, 7.057], [7.948, 8.412, 7.69], [8.141, 2.042, 5.805], [8.018, 2.235, 10.968], [9.104, 2.623, 9.827], [1.79, 5.539, 10.683], [2.617, 7.242, 12.402], [3.164, 7.977, 11.043], [8.178, 8.204, 6.069], [6.904, 0.654, 14.827], [1.36, 10.481, 8.273], [1.685, 6.778, 5.875], [2.06, 2.705, 10.959], [6.336, 9.356, 9.698], [0.397, 8.612, 12.776], [8.206, 0.493, 6.359], [6.148, 6.028, 7.805], [8.992, 5.594, 10.579], [6.993, 0.261, 7.453], [2.736, 4.608, 12.923], [0.906, 1.705, 11.396], [1.627, 2.932, 8.403], [8.802, 3.104, 6.882], [10.128, 9.289, 10.153], [5.395, 8.51, 7.387], [6.852, 3.969, 9.308], [9.663, 4.154, 10.152], [3.716, 4.17, 9.577], [9.749, 0.4, 6.873], [2.838, 5.842, 6.528], [2.83, 2.794, 9.528], [7.352, 8.484, 13.255], [6.045, 8.488, 12.313], [6.639, 9.308, 8.122], [1.596, 1.596, 6.183], [1.796, 5.799, 12.326], [2.412, 4.269, 6.243], [1.109, 1.125, 16.198], [5.491, 3.256, 11.758], [9.667, 7.594, 5.879], [8.064, 9.692, 5.364], [3.066, 5.637, 9.652], [0.899, 9.18, 9.124], [7.376, 5.182, 8.374], [8.298, 6.168, 9.247], [9.97, 6.802, 11.028], [3.924, 1.644, 9.385], [4.629, 6.639, 22.825], [4.299, 8.388, 24.636], [3.15, 10.138, 24.21], [7.108, 4.889, 24.589], [3.494, 7.288, 19.525], [9.552, 8.391, 24.633], [7.15, 10.142, 22.63], [5.786, 8.454, 20.951], [0.487, 1.389, 23.103], [0.216, 5.136, 17.02], [5.743, 4.888, 23.111], [2.042, 2.081, 18.433], [3.153, 3.138, 24.207], [1.856, 4.894, 24.586], [5.968, 5.003, 21.017], [7.156, 6.633, 22.628], [3.896, 0.166, 18.865], [7.467, 10.337, 20.529], [4.626, 3.139, 22.817], [4.625, 10.141, 22.825], [9.878, 6.642, 22.82], [1.854, 1.389, 24.576], [9.551, 4.894, 24.636], [4.849, 8.77, 19.23], [3.0, 10.14, 14.278], [8.406, 6.639, 24.213], [5.741, 1.391, 23.115], [9.549, 1.384, 24.631], [8.405, 3.14, 24.218], [4.792, 6.226, 16.464], [1.901, 3.143, 22.624], [5.447, 1.297, 17.778], [6.011, 4.676, 15.946], [7.157, 3.139, 22.632], [8.059, 1.619, 14.224], [9.877, 3.143, 22.828], [0.735, 8.141, 20.995], [10.239, 1.304, 19.342], [9.871, 10.139, 22.815], [7.11, 8.388, 24.582], [6.798, 3.18, 20.531], [1.901, 10.136, 22.623], [1.905, 6.638, 22.623], [9.951, 5.052, 19.058], [10.042, 8.409, 19.458], [4.296, 1.393, 24.636], [0.75, 3.075, 16.525], [3.153, 6.638, 24.211], [6.295, 7.427, 18.631], [2.343, 0.108, 17.55], [7.246, 6.676, 20.34], [0.386, 5.083, 20.833], [0.734, 1.561, 20.935], [9.039, 10.168, 19.2], [0.492, 4.893, 23.109], [8.371, 8.39, 20.767], [1.858, 8.391, 24.58], [8.879, 6.772, 19.008], [2.821, 4.573, 19.936], [8.404, 10.138, 24.212], [7.107, 1.393, 24.591], [1.957, 6.447, 20.541], [0.876, 9.977, 18.666], [4.298, 4.884, 24.63], [0.491, 8.392, 23.105], [5.739, 8.39, 23.111], [1.504, 7.355, 15.661], [8.369, 1.784, 20.199], [9.301, 7.98, 16.486], [0.902, 6.785, 18.841], [7.601, 5.762, 16.565], [5.978, 3.073, 16.925], [7.398, 9.684, 14.336], [0.458, 5.693, 13.226], [5.975, 5.037, 12.531], [2.891, 6.738, 17.229], [5.075, 2.751, 19.288], [3.952, 1.006, 16.342], [7.266, 7.742, 16.476], [3.036, 2.625, 20.244], [10.11, 3.053, 18.269], [3.424, 8.703, 17.298], [4.047, 9.291, 11.168], [6.802, 0.577, 16.42], [7.105, 4.31, 14.123], [4.681, 4.352, 14.405], [1.594, 0.287, 11.842], [6.008, 2.116, 10.095], [3.132, 2.217, 14.038], [0.999, 10.345, 13.741], [6.051, 1.31, 21.106], [8.132, 4.609, 19.841], [5.429, 0.932, 14.209], [8.934, 3.208, 13.361], [6.332, 10.242, 18.864], [10.275, 6.321, 15.358]]}, "structure_after_r2SCAN": {"cell_angstrom": [10.5, 10.5, 30.0], "elements": "O Si Si O O Si Si O O Si O O O O O O Si Si O O O O O Si O O O O O Si O O Si Si Si O O O O O Si O Si O O Si O Si O O O O O O Si Si Si O Si O Si O O O O O Si Si Si O O O O O Hf O O O O O Hf O Hf O Hf O O O O Hf O O O O O Hf O Hf Hf O Hf O O Hf Hf O O O O Hf O O Hf O O Hf Hf O Hf Hf O Hf Hf O O O Hf O O O O Hf O Hf O O Hf Hf O O O O O O O O Po Po O O Po Po O O O O O O O Po O Po O O O Po O Po", "tags": "100010010110110111110011000011111010011100101100100110011100101100100111222212212121221211222221122221211212112212211212111111212112211222111111111111111111111111111111", "positions_angstrom": [[10.42, 1.61, 10.16], [0.858, 0.258, 6.751], [0.683, 7.931, 6.403], [0.767, 7.976, 8.033], [8.097, 5.268, 11.761], [5.648, 7.048, 6.657], [1.409, 3.101, 6.816], [4.116, 6.839, 10.263], [6.904, 7.275, 5.605], [4.07, 1.134, 14.504], [8.411, 8.505, 11.994], [8.52, 2.298, 8.278], [6.038, 0.59, 11.539], [2.529, 4.248, 15.438], [2.857, 6.079, 8.122], [10.01, 3.546, 15.008], [3.419, 3.97, 14.129], [5.661, 9.613, 11.119], [7.27, 7.146, 14.138], [2.022, 8.501, 10.039], [10.346, 3.455, 6.558], [1.143, 9.414, 5.869], [0.334, 1.917, 12.829], [9.917, 8.321, 11.466], [4.306, 6.373, 6.001], [8.108, 4.556, 7.057], [7.948, 8.412, 7.69], [8.141, 2.042, 5.805], [8.098, 2.242, 10.94], [9.178, 2.602, 9.8], [1.894, 5.603, 10.672], [2.703, 7.411, 12.346], [3.242, 8.071, 10.953], [8.178, 8.204, 6.069], [7.034, 0.673, 14.642], [1.36, 10.481, 8.273], [1.685, 6.778, 5.875], [2.132, 2.706, 10.933], [6.406, 9.342, 9.693], [0.289, 8.65, 12.812], [8.206, 0.493, 6.359], [6.148, 6.028, 7.805], [9.099, 5.583, 10.513], [6.993, 0.261, 7.453], [3.143, 4.856, 12.81], [1.02, 1.641, 11.34], [1.627, 2.932, 8.403], [8.802, 3.104, 6.882], [10.141, 9.285, 10.162], [5.395, 8.51, 7.387], [6.852, 3.969, 9.308], [9.75, 4.136, 10.076], [3.77, 4.197, 9.558], [9.749, 0.4, 6.873], [2.838, 5.842, 6.528], [2.884, 2.818, 9.489], [7.311, 8.428, 13.16], [5.971, 8.49, 12.267], [6.639, 9.308, 8.122], [1.596, 1.596, 6.183], [2.01, 5.91, 12.284], [2.412, 4.269, 6.243], [1.283, 1.317, 15.864], [5.615, 3.287, 11.779], [9.667, 7.594, 5.879], [8.064, 9.692, 5.364], [3.152, 5.677, 9.634], [0.899, 9.18, 9.124], [7.376, 5.182, 8.374], [8.339, 6.157, 9.22], [10.083, 6.774, 10.992], [4.001, 1.694, 9.333], [4.806, 6.974, 22.502], [4.476, 8.724, 24.313], [3.328, 10.474, 23.888], [7.285, 5.224, 24.267], [3.67, 7.529, 19.198], [9.729, 8.727, 24.311], [7.328, 10.478, 22.308], [5.946, 8.724, 20.659], [0.664, 1.725, 22.781], [0.457, 5.4, 16.694], [5.921, 5.224, 22.789], [2.149, 2.321, 18.1], [3.331, 3.474, 23.885], [2.033, 5.23, 24.264], [6.128, 5.328, 20.682], [7.334, 6.968, 22.306], [4.041, 0.425, 18.617], [7.673, 10.672, 20.242], [4.804, 3.474, 22.494], [4.802, 10.477, 22.503], [10.055, 6.978, 22.498], [2.031, 1.725, 24.254], [9.728, 5.23, 24.314], [5.009, 9.064, 18.979], [3.138, 10.318, 14.218], [8.584, 6.975, 23.891], [5.919, 1.727, 22.792], [9.726, 1.72, 24.309], [8.582, 3.476, 23.896], [5.025, 6.324, 16.381], [2.078, 3.478, 22.301], [5.627, 1.541, 17.592], [6.334, 4.839, 15.898], [7.334, 3.475, 22.309], [8.258, 1.554, 14.053], [10.054, 3.479, 22.505], [0.914, 8.468, 20.652], [10.403, 1.607, 19.032], [10.048, 10.475, 22.492], [7.287, 8.724, 24.259], [6.96, 3.51, 20.216], [2.078, 10.472, 22.3], [2.083, 6.974, 22.301], [10.111, 5.369, 18.726], [10.205, 8.728, 19.123], [4.473, 1.729, 24.313], [0.98, 3.277, 16.325], [3.33, 6.974, 23.889], [6.474, 7.717, 18.358], [2.531, 0.329, 17.259], [7.442, 6.976, 20.084], [0.542, 5.425, 20.502], [0.889, 1.873, 20.613], [9.2, 10.481, 18.853], [0.669, 5.229, 22.786], [8.554, 8.716, 20.452], [2.035, 8.727, 24.258], [9.034, 7.096, 18.676], [2.902, 4.895, 19.485], [8.582, 10.474, 23.89], [7.285, 1.729, 24.268], [2.091, 6.775, 20.239], [1.054, 10.246, 18.358], [4.475, 5.22, 24.308], [0.668, 8.728, 22.783], [5.917, 8.726, 22.789], [1.718, 7.66, 15.412], [8.541, 2.103, 19.874], [9.467, 8.273, 16.253], [1.092, 7.102, 18.484], [7.908, 5.933, 16.468], [6.47, 3.271, 16.928], [7.452, 9.659, 14.2], [0.732, 5.675, 13.218], [6.16, 5.072, 12.527], [3.094, 6.987, 17.038], [5.102, 3.058, 19.019], [4.144, 1.353, 16.134], [7.46, 7.899, 16.386], [3.13, 2.982, 19.926], [10.268, 3.372, 18.002], [3.624, 8.939, 17.013], [4.083, 9.417, 11.007], [6.89, 0.672, 16.223], [7.349, 4.324, 14.054], [4.971, 4.391, 14.38], [1.699, 0.219, 11.773], [6.064, 2.154, 10.127], [3.335, 2.385, 13.785], [1.136, 10.402, 13.692], [6.235, 1.642, 20.763], [8.322, 4.949, 19.583], [5.584, 1.023, 14.01], [9.092, 3.212, 13.297], [6.494, 10.496, 18.63], [10.501, 6.639, 15.131]]}, "run_times": ["melt and quench of 2 cells with the learned potential PET-MAD, 64 runs (168 atoms): 2,073 to 5,626 s each on 4 vCPUs (AMD EPYC, Intel Xeon).", "r²SCAN relaxation, 128 runs (168 atoms): 518 to 2,267 s each on 16 vCPUs (AMD EPYC, Intel Xeon).", "HSE06 single point, 4 runs (168 atoms): 678 to 897 s each on 16 vCPUs (AMD EPYC)."]}